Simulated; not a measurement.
{"title": "Next cycle's ligand exchange, on β-Si₃N₄(0001) with 6.0 NH₂ and 6.0 NH per nm²: first HfCl₄ binds at N–H and loses Cl as HCl; then NH₃ replaces the grafted group's Cl with NH₂, releasing HCl (three times); and in this step BCl₃ binds at the grafted group's N–H and loses Cl as HCl", "sort": "next cycle's ligand exchange", "process": "Steps of this sort occur in a precursor's half-cycle of atomic layer deposition. These molecules and this surface are one of many combinations that were calculated for comparison, and need not be a working process.", "equation": "Hf–N–H* + BCl₃ → Hf–N–BCl₂* + HCl", "notation": "A star marks what is bound to the surface. The atoms before a grafted atom count the surface's hydrogens that its ligands have taken, and it may be bonded to more.", "surface": "β-Si₃N₄(0001) with 6.0 NH₂ and 6.0 NH per nm², carrying the product of N–H* + HfCl₄ → N–HfCl₃* + HCl, and then of N–HfCl₃* + NH₃ → N–HfCl₂(NH₂)* + HCl, and then of N–HfCl₂(NH₂)* + NH₃ → N–HfCl(NH₂)₂* + HCl, and then of N–HfCl(NH₂)₂* + NH₃ → N–Hf(NH₂)₃* + HCl. Its Hf atom is bonded to one N and two NH₂ of the face's own", "molecules": ["HfCl₄, hafnium tetrachloride", "NH₃, ammonia", "BCl₃, boron trichloride", "HCl, hydrogen chloride"], "series": [{"series": "on β-Si₃N₄(0001) with 6.0 NH₂ and 6.0 NH per nm²: first HfCl₄ binds at N–H and loses Cl as HCl; then NH₃ replaces the grafted group's Cl with NH₂, releasing HCl (three times); and in this step MCl₃ binds at the grafted group's N–H and loses Cl as HCl", "what_changes": "the central atom M", "here": "B"}, {"series": "on β-Si₃N₄(0001) with 6.0 NH₂ and 6.0 NH per nm², at a grafted M–NH₂: BCl₃ binds at N–H and loses Cl as HCl", "what_changes": "the hydroxide or amide that is grafted beneath", "here": "Hf(NH₂)₃"}], "method": {"slab": "The slab was cut from the bulk crystal, with five atomic planes. Its lowest layers are held at the bulk's places, and their cut bonds are capped with H. Its top was annealed with the learned potential PET-MAD-S 1.6, and r²SCAN+rVV10 then chose among several forms. The cell has r²SCAN+rVV10's own lattice constants. The crystal's own narrow channels run straight through the slab, to its held back. For this record DFT relaxed all but the 60 held atoms of the slab's 168 (HfSi₄₅N₇₂H₅₀), in a periodic cell of 13.16 by 13.16 Å at 120° (1.50 nm²) that is 27.5 Å high.", "dft": "Plane-wave PAW DFT in our DFT code, with a cutoff of 510 eV (around which the plane waves fade out), the Γ point alone, Gaussian smearing of 0.01 eV and a dipole correction. Each gas is one molecule in a box, at the same cutoff. Structures were converged on r²SCAN+rVV10's own forces, to 0.03 eV/Å unless a doubt says otherwise, by our optimiser, in which a learned potential only chooses the next point. Each energy is then a single point with a search for lower electronic states, magnetic ones included. The values in HSE06-D3(BJ), rev-vdW-DF2, RPBE and ωB97M-V are such single points on r²SCAN+rVV10's structures, and not those methods' own minima or saddles. RPBE has no dispersion term, so can put a state that dispersion binds, as it does a large adsorbed molecule, far too high.", "search": "Paths were searched with the potential PET-MAD (PET-MAD-S 1.6, learned from r²SCAN without spin), with D3(BJ) added. From 22 choices of reacting atoms it relaxed 220 poses with the bonds half made, tried to climb from 33 of them to saddles, and drove the bonds from 20 other starts, and found 35 paths, repeats included. The choices were of these sorts: at an NH₂ bonded to one Hf, with that group's own hydrogen; at an NH₂ bonded to one Hf, with the proton brought to an NH₂ bonded to one Hf; at an NH₂ bonded to one Hf, with the proton brought to an NH bonded to two Si; at an NH₂ bonded to one Hf, with the proton brought to an NH₂ bonded to one Si. A second learned potential made 163 further searches for saddles and relaxed 200 poses of the adsorbed gas. The path that is given began as the second potential's proposal. 8 of the lowest paths were then tried in DFT. The record gives one that runs downhill from the gas if there is one, and otherwise the lowest, preferring those without side reactions. Each saddle has a negative curvature in DFT, and was followed down on both sides. A lower path, or another reaction altogether, may exist. Any barrier between the gas and the path's start wasn't searched for in DFT.", "zero_point_terms": "They are harmonic, from the vibrations of 8 atoms at and around the reacting bonds, with all the others held. Each is for r²SCAN+rVV10's own states, and needn't suit a method whose value is between others. ", "warnings": "The optimiser's points go through the program's interface for dynamics, which can warn of a trajectory's energy whenever the search jumps to an unrelated structure. A real change of electronic state at a given structure shows against its single point, and is then listed as a doubt."}, "known_errors": ["This sort of step missed our check against measurements. Against 4 measured apparent activation energies, of silanes with silica's OH and of water with Al–CH₃, with zero-point terms added, r²SCAN+rVV10 was off by 0.27 eV on average (31% of their mean size), and too low in 2. On the same structures the error was 0.26 eV (30%) in HSE06-D3(BJ), 0.28 eV (33%) in rev-vdW-DF2, 0.48 eV (56%) in RPBE. Of 5 differences over 0.3 eV between those cases, r²SCAN+rVV10 had the right sign in 3, and was off by 0.45 eV (55%) on average. One reference was measured in supercritical CO₂, and one is our slope through two measured rates. No barrier of a metal precursor, or on a nitride, was checked. As a rough test of energies, one molecule's ligand exchanges in r²SCAN+rVV10 released this share of a whole cycle's measured heat, which includes the film's condensation: 72% for Al₂O₃.", "In 97 random steps of this kind, searched with one potential, a second search with twice the tries found a path more than 0.1 eV lower, or one with no barrier, in 16, where barriers averaged 0.9 eV. Three slower ones hadn't ended, and neither search can find a mechanism that wasn't among its routes.", "On our structures, mostly of non-metals, VASP's single points repeated 133 of r²SCAN+rVV10's barriers to 0.008 eV on average (1% of their mean size), and 159 reaction energies to 0.012 eV (1%). A finer k-mesh moved such values by under 0.01 eV on average (under 1%), and by 0.17 eV at most.", "Energies are electronic ones, extrapolated to no smearing, with no zero-point, thermal or entropy terms and no spin–orbit coupling. They hold for this slab and coverage, and the slab's size wasn't varied for this case."], "doubts": ["Some of these results are doubtful; see the notes after them."], "reacting_bonds": {"site_and_mechanism": "at an NH₂ bonded to one Hf, with that group's own hydrogen", "bonds_to_form": ["B169–N160"], "bonds_to_break": ["N160–H162", "B169–Cl171"], "pairs_that_the_search_drew_together": ["H162–Cl171"]}, "outcome": "Two saddles were found on the path. The path's largest rise is from intermediate 1 to the products apart.", "values": [{"quantity": "barrier", "definition": "The energy of saddle 2 less that of intermediate 1. It's the path's largest rise from a minimum to a later saddle.", "eV": {"r²SCAN+rVV10": 0.84, "HSE06-D3(BJ)": 0.91, "rev-vdW-DF2": 0.81, "RPBE": 0.79, "ωB97M-V": 0.81}, "agreement": "The slab's 4 methods with dispersion span 0.10 eV, or 12% of r²SCAN+rVV10's value.", "zero_point_term_to_add_eV": {"r²SCAN+rVV10": -0.16}}, {"quantity": "saddle's energy from the gas", "definition": "The energy of saddle 1 less that of the reactants apart. It's negative where the saddle lies below the gas's level.", "eV": {"r²SCAN+rVV10": -1.79, "HSE06-D3(BJ)": -1.84, "rev-vdW-DF2": -1.62, "RPBE": -0.72, "ωB97M-V": -1.82}, "agreement": "The slab's 4 methods with dispersion agree on the sign, and span 0.22 eV, or 12% of r²SCAN+rVV10's value. RPBE, without dispersion, has the same sign as r²SCAN+rVV10.", "zero_point_term_to_add_eV": {"r²SCAN+rVV10": 0.09}}, {"quantity": "reverse barrier, out of an earlier well", "definition": "The energy of saddle 1 less that of intermediate 1. It's the largest such rise on the way back from the path's end. Intermediate 1 comes before the step's own change is complete, and from the path's end back to it the largest rise is only 0.08 eV in r²SCAN+rVV10.", "eV": {"r²SCAN+rVV10": 1.22, "HSE06-D3(BJ)": 1.34, "rev-vdW-DF2": 1.23, "RPBE": 1.25, "ωB97M-V": 1.24}, "agreement": "The slab's 4 methods with dispersion span 0.12 eV, or 10% of r²SCAN+rVV10's value.", "zero_point_term_to_add_eV": {"r²SCAN+rVV10": -0.01}}, {"quantity": "largest rise", "definition": "Each method's own largest rise from one state to a later one, between the reactants and the products, among the states that it calculated. In r²SCAN+rVV10 it's from intermediate 1 to the products apart.", "eV": {"r²SCAN+rVV10": 1.33, "HSE06-D3(BJ)": 1.39, "rev-vdW-DF2": 1.25, "RPBE": 0.89, "ωB97M-V": 1.28}, "agreement": "The slab's 4 methods with dispersion span 0.14 eV, or 11% of r²SCAN+rVV10's value.", "zero_point_term_to_add_eV": {"r²SCAN+rVV10": -0.19}}, {"quantity": "adsorption energy", "definition": "The energy of the adsorbed complex less that of the reactants apart. It's negative where the gas binds. In that state N160–B169 formed already, though none of the step's bonds has parted. Only places near the reacting sites were searched.", "eV": {"r²SCAN+rVV10": -2.46, "HSE06-D3(BJ)": -2.54, "rev-vdW-DF2": -2.23, "RPBE": -1.08, "ωB97M-V": -2.52}, "agreement": "The slab's 4 methods with dispersion agree on the sign, and span 0.31 eV, or 13% of r²SCAN+rVV10's value. RPBE, without dispersion, has the same sign as r²SCAN+rVV10.", "zero_point_term_to_add_eV": {"r²SCAN+rVV10": 0.11}}, {"quantity": "reaction energy", "definition": "The energy of the products apart less that of the reactants apart. It's negative where the step releases energy. The surface after was relaxed from this path's end, and may not be in its lowest form.", "eV": {"r²SCAN+rVV10": -1.68, "HSE06-D3(BJ)": -1.79, "rev-vdW-DF2": -1.6, "RPBE": -1.08, "ωB97M-V": -1.78}, "agreement": "The slab's 4 methods with dispersion agree on the sign, and span 0.19 eV, or 11% of r²SCAN+rVV10's value. RPBE, without dispersion, has the same sign as r²SCAN+rVV10.", "zero_point_term_to_add_eV": {"r²SCAN+rVV10": -0.09}}, {"quantity": "reaction energy to the lowest product found", "definition": "The same equation's energy, to the lowest product of a separate search over sites and conformers, which a learned potential proposed and DFT relaxed. No path to that product was calculated. This case's series take this value. Its route or site, before it relaxed: at an NH₂ on Hf, with the protons on and beside the graft free to move. In it N160 is bonded to H161, H144, B169 and Hf159; B169 is bonded to N163, N160, Cl172 and Cl170.", "eV": {"r²SCAN+rVV10": -1.93, "HSE06-D3(BJ)": -2.06, "rev-vdW-DF2": -1.88, "RPBE": -1.4, "ωB97M-V": -2.07}, "agreement": "The slab's 4 methods with dispersion agree on the sign, and span 0.19 eV, or 10% of r²SCAN+rVV10's value. RPBE, without dispersion, has the same sign as r²SCAN+rVV10."}, {"quantity": "reaction energy before anything leaves", "definition": "The energy of the path's end less that of the reactants apart.", "eV": {"r²SCAN+rVV10": -2.24, "HSE06-D3(BJ)": -2.36, "rev-vdW-DF2": -2.13, "RPBE": -1.28, "ωB97M-V": -2.27}, "agreement": "The slab's 4 methods with dispersion agree on the sign, and span 0.23 eV, or 10% of r²SCAN+rVV10's value. RPBE, without dispersion, has the same sign as r²SCAN+rVV10.", "zero_point_term_to_add_eV": {"r²SCAN+rVV10": -0.05}}, {"quantity": "desorption energy of what leaves", "definition": "The energy of the products apart less that of the path's end. It includes the surface's relaxation afterwards, and no barrier to it was searched for.", "eV": {"r²SCAN+rVV10": 0.57, "HSE06-D3(BJ)": 0.56, "rev-vdW-DF2": 0.53, "RPBE": 0.2, "ωB97M-V": 0.49}, "agreement": "The slab's 4 methods with dispersion agree on the sign, and span 0.08 eV, or 14% of r²SCAN+rVV10's value. RPBE, without dispersion, has the same sign as r²SCAN+rVV10.", "zero_point_term_to_add_eV": {"r²SCAN+rVV10": -0.04}}], "rate_constants": {"about": "log₁₀ of rates in s⁻¹ over one saddle at one site, by harmonic transition-state theory. Each takes its method's energies, and r²SCAN+rVV10's quantum vibrations of the atoms that the zero-point terms cover, with those under 50 cm⁻¹ raised to that. The spread is that of the methods with dispersion. It isn't the whole error, since tunnelling, other paths, anharmonic motion and the other atoms' entropy are left out. None is given where a barrier is too low for the theory, or from a molecule that the method binds by under 3kT. They haven't been checked against measurements, and aren't rates of growth or etching.", "tables": [{"of": "From intermediate 1 over saddle 2. The products lie above this saddle, so the whole step can be far slower.", "rates": [{"celsius": 100, "log10_per_second": {"r²SCAN+rVV10": 4.3, "HSE06-D3(BJ)": 3.3, "rev-vdW-DF2": 4.7, "RPBE": 5.0, "ωB97M-V": 4.7}, "spread_in_decades": 1.4}, {"celsius": 200, "log10_per_second": {"r²SCAN+rVV10": 6.4, "HSE06-D3(BJ)": 5.6, "rev-vdW-DF2": 6.7, "RPBE": 6.9, "ωB97M-V": 6.7}, "spread_in_decades": 1.1}, {"celsius": 300, "log10_per_second": {"r²SCAN+rVV10": 7.7, "HSE06-D3(BJ)": 7.1, "rev-vdW-DF2": 8.0, "RPBE": 8.2, "ωB97M-V": 8.0}, "spread_in_decades": 0.9}, {"celsius": 400, "log10_per_second": {"r²SCAN+rVV10": 8.7, "HSE06-D3(BJ)": 8.1, "rev-vdW-DF2": 8.9, "RPBE": 9.1, "ωB97M-V": 8.9}, "spread_in_decades": 0.8}]}, {"of": "Backwards from intermediate 1 over saddle 1. ", "rates": [{"celsius": 100, "log10_per_second": {"r²SCAN+rVV10": -3.0, "HSE06-D3(BJ)": -4.7, "rev-vdW-DF2": -3.2, "RPBE": -3.5, "ωB97M-V": -3.3}, "spread_in_decades": 1.7}, {"celsius": 200, "log10_per_second": {"r²SCAN+rVV10": 0.5, "HSE06-D3(BJ)": -0.9, "rev-vdW-DF2": 0.3, "RPBE": 0.1, "ωB97M-V": 0.3}, "spread_in_decades": 1.4}, {"celsius": 300, "log10_per_second": {"r²SCAN+rVV10": 2.8, "HSE06-D3(BJ)": 1.6, "rev-vdW-DF2": 2.6, "RPBE": 2.4, "ωB97M-V": 2.6}, "spread_in_decades": 1.2}, {"celsius": 400, "log10_per_second": {"r²SCAN+rVV10": 4.4, "HSE06-D3(BJ)": 3.4, "rev-vdW-DF2": 4.2, "RPBE": 4.1, "ωB97M-V": 4.2}, "spread_in_decades": 1.0}]}]}, "notes": ["Where two minima follow each other on the path, the saddle between them wasn't located. They can differ in conformation or in bonding.", "In the search for the lowest product the protons around the graft could move. So its bridging N usually keeps both its H atoms, with a neighbouring group having lost one instead, and the graft can gain a further bond to the surface. The equation shows neither."], "states": {"about": "All of these are r²SCAN+rVV10's, unless a key names another method. An atom's number is its place in the cell, and a bonded neighbour is any atom within about 1.3 times the sum of the covalent radii, which at a saddle can be a mere contact. Energies count from the surface before the step, with any arriving gas far away. An imaginary wavenumber is from DFT's curvature along a direction that the optimiser's model gave, so its size is a lower limit. Stiff vibrations are the harmonic ones above 1300 cm⁻¹, of the atoms around the reacting bonds alone. A slab's gap and edges are those of the whole thin slab at its k-points, surface states and underside included, so they aren't the material's own. Where a molecule has no bound empty level, its LUMO is a state of its box. The dipole is the whole cell's, and is positive where its positive end is on top.", "in_order": [{"state": "the surface before the step", "is": "a minimum", "lengths_Å": {"N160–H162": 1.01}, "stiff_vibrations_per_cm": [1572, 3511, 3599], "bonded_neighbours_Å": {"N160": "H161 1.01, H162 1.01, Hf159 2.10", "H162": "N160 1.01"}, "bader_charges_e": {"N160": -1.3, "H162": 0.33}, "gap_eV": {"r²SCAN+rVV10": 3.63, "HSE06-D3(BJ)": 4.18}, "band_edges_from_the_vacuum_eV": {"r²SCAN+rVV10": {"highest_filled": -4.54, "lowest_empty": -0.9}, "HSE06-D3(BJ)": {"highest_filled": -5.14, "lowest_empty": -0.95}}, "dipole_e_Å": 0.51}, {"state": "the arriving gas", "is": "a molecule of BCl₃", "lengths_Å": {"B169–Cl171": 1.74}, "bonded_neighbours_Å": {"B169": "Cl170 1.74, Cl171 1.74, Cl172 1.74", "Cl171": "B169 1.74"}, "bader_charges_e": {"B169": 2.12, "Cl171": -0.71}, "homo_lumo_gap_eV": {"r²SCAN+rVV10": 5.6, "HSE06-D3(BJ)": 6.52}}, {"state": "the adsorbed complex", "is": "a minimum off the path, the lowest that was found with the gas whole, which may lie at another site", "energy_eV": -2.46, "lengths_Å": {"B169–Cl171": 1.87, "B169–N160": 1.52, "Cl172–Hf159": 2.84}, "stiff_vibrations_per_cm": [1623, 3371, 3479], "bonded_neighbours_Å": {"Hf159": "N163 2.08, N166 2.11, N97 2.19, N143 2.30, N160 2.32, N133 2.33, Cl172 2.84", "N160": "H161 1.02, H162 1.02, B169 1.52, Hf159 2.32", "B169": "N160 1.52, Cl170 1.84, Cl171 1.87, Cl172 1.93", "Cl171": "B169 1.87", "Cl172": "B169 1.93, Hf159 2.84"}, "bader_charges_e": {"Hf159": 2.55, "N160": -1.55, "B169": 2.13, "Cl171": -0.74, "Cl172": -0.71, "sum over the atoms from the gas": -0.06}, "gap_eV": {"r²SCAN+rVV10": 4.01, "HSE06-D3(BJ)": 4.65}, "dipole_e_Å": -0.24, "other_bonds_since_the_reactants": "Hf159–Cl172 formed"}, {"state": "the path's start", "is": "a minimum", "energy_eV": -2.38, "lengths_Å": {"B169–N160": 1.54, "N160–H162": 1.02, "B169–Cl171": 1.9, "H162–Cl171": 2.76}}, {"state": "saddle 1", "is": "a saddle", "energy_eV": -1.79, "lengths_Å": {"B169–N160": 1.45, "N160–H162": 1.02, "B169–Cl171": 3.03, "H162–Cl171": 2.5}, "angles_deg": {"H162–N160–B169": 109, "Cl171–B169–N160": 76}, "imaginary_wavenumber_per_cm": 52, "stiff_vibrations_per_cm": [1607, 3383, 3429], "bonded_neighbours_Å": {"N160": "H161 1.02, H162 1.02, B169 1.45, Hf159 2.36", "H162": "N160 1.02", "B169": "N160 1.45, Cl172 1.74, Cl170 1.77", "Cl171": "none"}, "bader_charges_e": {"N160": -1.61, "H162": 0.46, "B169": 2.21, "Cl171": -0.8}, "gap_eV": {"r²SCAN+rVV10": 3.5, "HSE06-D3(BJ)": 4.36}, "dipole_e_Å": -0.3}, {"state": "intermediate 1", "is": "a minimum", "energy_eV": -3.01, "lengths_Å": {"B169–N160": 1.55, "N160–H162": 1.02, "B169–Cl171": 4.54, "H162–Cl171": 2.38}, "stiff_vibrations_per_cm": [1587, 3388, 3512], "bonded_neighbours_Å": {"N160": "H161 1.02, H162 1.02, B169 1.55, Hf159 2.26", "H162": "N160 1.02", "B169": "N160 1.55, N163 1.57, Cl172 1.83, Cl170 1.92", "Cl171": "none"}, "bader_charges_e": {"N160": -1.53, "H162": 0.45, "B169": 2.18, "Cl171": -0.81}, "gap_eV": {"r²SCAN+rVV10": 3.55, "HSE06-D3(BJ)": 4.55}, "dipole_e_Å": -0.78, "other_bonds_since_the_reactants": "N151–Hf159 and N163–B169 formed"}, {"state": "intermediate 2", "is": "a minimum", "energy_eV": -2.94, "lengths_Å": {"B169–N160": 1.54, "N160–H162": 1.03, "B169–Cl171": 4.73, "H162–Cl171": 2.74}, "other_bonds_since_the_reactants": "N151–Hf159 and N163–B169 formed"}, {"state": "saddle 2", "is": "a saddle", "energy_eV": -2.17, "lengths_Å": {"B169–N160": 1.46, "N160–H162": 2.29, "B169–Cl171": 4.06, "H162–Cl171": 1.31}, "angles_deg": {"H162–N160–B169": 92, "Cl171–B169–N160": 56}, "imaginary_wavenumber_per_cm": 310, "stiff_vibrations_per_cm": [2594, 3516], "bonded_neighbours_Å": {"N160": "H161 1.01, B169 1.46, Hf159 2.04", "H162": "Cl171 1.31", "B169": "N160 1.46, N163 1.56, Cl172 1.89, Cl170 1.98", "Cl171": "H162 1.31"}, "bader_charges_e": {"N160": -1.75, "H162": 0.36, "B169": 2.17, "Cl171": -0.4}, "gap_eV": {"r²SCAN+rVV10": 4.0, "HSE06-D3(BJ)": 4.77}, "dipole_e_Å": -0.5, "other_bonds_since_the_reactants": "N151–Hf159 and N163–B169 formed"}, {"state": "the path's end", "is": "a minimum", "energy_eV": -2.24, "lengths_Å": {"B169–N160": 1.45, "N160–H162": 2.85, "B169–Cl171": 4.04, "H162–Cl171": 1.34}, "stiff_vibrations_per_cm": [2230, 3534], "bonded_neighbours_Å": {"N160": "H161 1.01, B169 1.45, Hf159 2.03", "H162": "Cl171 1.34", "B169": "N160 1.45, N163 1.55, Cl172 1.94, Cl170 1.97", "Cl171": "H162 1.34"}, "bader_charges_e": {"N160": -1.76, "H162": 0.38, "B169": 2.17, "Cl171": -0.46}, "gap_eV": {"r²SCAN+rVV10": 3.98, "HSE06-D3(BJ)": 4.75}, "dipole_e_Å": -0.4, "other_bonds_since_the_reactants": "N151–Hf159 and N163–B169 formed"}, {"state": "the surface after the step", "is": "a minimum", "lengths_Å": {"B169–N160": 1.46}, "stiff_vibrations_per_cm": [3553], "bonded_neighbours_Å": {"N160": "H161 1.01, B169 1.46, Hf159 2.02", "B169": "N160 1.46, N163 1.56, Cl172 1.87, Cl170 2.02"}, "bader_charges_e": {"N160": -1.74, "B169": 2.17}, "gap_eV": {"r²SCAN+rVV10": 4.02, "HSE06-D3(BJ)": 4.73}, "band_edges_from_the_vacuum_eV": {"r²SCAN+rVV10": {"highest_filled": -5.67, "lowest_empty": -1.65}, "HSE06-D3(BJ)": {"highest_filled": -6.28, "lowest_empty": -1.55}}, "dipole_e_Å": -0.42, "other_bonds_since_the_reactants": "N151–Hf159 and N163–B169 formed"}, {"state": "the leaving gas", "is": "a molecule of HCl", "lengths_Å": {"H162–Cl171": 1.28}, "stiff_vibrations_per_cm": [2969], "bonded_neighbours_Å": {"H162": "Cl171 1.28", "Cl171": "H162 1.28"}, "bader_charges_e": {"H162": 0.29, "Cl171": -0.29}, "homo_lumo_gap_eV": {"r²SCAN+rVV10": 7.77, "HSE06-D3(BJ)": 8.29}}]}, "structures": {"about": "Positions in Å of the reacting groups and the atoms that hold them, with the vacuum along +z. The slab is periodic in its plane, so two bonded atoms may be printed a cell apart. The minima and saddles are r²SCAN+rVV10's.", "the path's start": "Hf159 -0.38 9.54 15.16; N160 -1.87 11.20 15.84; H161 -2.48 11.45 15.07; H162 -1.22 11.98 15.89; N163 -0.59 7.76 16.16; B169 -2.74 11.22 17.11; Cl170 -4.29 10.20 16.78; Cl171 -3.24 13.02 17.45; Cl172 -1.85 10.56 18.58", "saddle 1": "Hf159 -0.36 9.54 15.14; N160 -1.89 11.16 15.93; H161 -2.54 11.40 15.17; H162 -1.30 11.99 16.02; N163 -0.68 7.84 16.23; B169 -2.65 10.99 17.16; Cl170 -4.30 10.37 17.05; Cl171 -2.67 13.98 16.67; Cl172 -1.89 11.11 18.72", "saddle 2": "Hf159 -0.48 10.42 15.07; N160 -2.13 11.39 15.78; H161 -2.78 12.09 15.47; H162 -1.45 13.14 17.09; N163 -1.35 9.48 17.05; B169 -2.46 10.58 16.95; Cl170 -4.18 9.62 16.76; Cl171 -0.89 14.32 17.11; Cl172 -2.61 11.55 18.57", "the path's end": "Hf159 -0.49 10.41 15.05; N160 -2.18 11.34 15.67; H161 -2.78 12.10 15.40; H162 -1.67 13.30 17.67; N163 -1.38 9.53 17.06; B169 -2.48 10.60 16.89; Cl170 -4.20 9.65 16.83; Cl171 -1.06 14.38 17.16; Cl172 -2.61 11.72 18.46"}, "notes_on_the_results": {"doubts": ["The prepared surface is metastable. A lowest product may gain by that same move.", "The barrier counts from intermediate 1, in which a bond has already changed, and which lies 0.55 eV below the whole adsorbed gas."]}, "run_times": ["search for the lowest product with the learned potential PET-MAD and D3(BJ), 5 runs (164 to 172 atoms): 511 to 1,324 s each on 16 vCPUs (AMD EPYC, Intel Xeon).", "first guesses at the step's saddles with the learned potential PET-MAD and D3(BJ), 5 runs (164 to 172 atoms): 559 to 988 s each on 16 vCPUs (AMD EPYC).", "relaxations with a learned potential, and not DFT, 6 runs (162 to 172 atoms): 31 to 62 s each on one shared H100.", "checks of the proposed structures with the learned potential PET-MAD and D3(BJ), 6 runs (164 to 172 atoms): 43 to 633 s each on 8 vCPUs (AMD EPYC, Intel Xeon).", "r²SCAN+rVV10 relaxation in our DFT code, with the learned potential PET-MAD choosing the steps, 30 runs (159 to 172 atoms): 32 to 148 s each on 16 vCPUs (AMD EPYC, Intel Xeon).", "r²SCAN+rVV10 single point in our DFT code, with a search for lower electronic states, 36 runs (159 to 172 atoms): 38 to 577 s each on 16 vCPUs (AMD EPYC, AMD EPYC 9755, Intel Xeon, Intel Xeon 6975P-C, Intel Xeon Platinum 8488C).", "r²SCAN+rVV10 relaxation of a molecule in our DFT code, with the learned potential PET-MAD choosing the steps, 4 runs (2 to 5 atoms): 14 to 16 s each on 8 vCPUs (AMD EPYC).", "r²SCAN+rVV10 single point of a molecule in our DFT code, with a search for lower electronic states, 4 runs (2 to 5 atoms): 14 to 28 s each on 8 vCPUs (AMD EPYC).", "search for the step's paths with the learned potential PET-MAD and D3(BJ) (172 atoms): 17,493 s on 16 vCPUs (AMD EPYC).", "searches for saddles and their ends with a learned potential, and not DFT, 3 runs (172 atoms): 31 to 179 s each on one shared H100.", "turning groups about their bonds, with no energies: 4 s on 4 vCPUs (AMD EPYC).", "r²SCAN+rVV10 search for saddles and their ends in our DFT code, with the learned potential PET-MAD choosing the steps (172 atoms): 4,204 s on 16 vCPUs (Intel Xeon).", "relaxations with the learned potential PET-MAD and D3(BJ) (170 atoms): 118 s on 16 vCPUs (Intel Xeon).", "rev-vdW-DF2 single point in our DFT code, with a search for lower electronic states, 2 runs (168 to 170 atoms): 40 to 132 s each on 16 vCPUs (AMD EPYC, Intel Xeon).", "RPBE single point in our DFT code, with a search for lower electronic states, 2 runs (168 to 170 atoms): 47 to 73 s each on 16 vCPUs (Intel Xeon).", "HSE06-D3(BJ) single point in our DFT code, with a search for lower electronic states (170 atoms): 21 s on one H100.", "ωB97M-V single point in our DFT code, with a search for lower electronic states (170 atoms): 32 s on one H100.", "rev-vdW-DF2 single point of a molecule in our DFT code, with a search for lower electronic states, 2 runs (2 to 4 atoms): 19 s each on 8 vCPUs (AMD EPYC, Intel Xeon).", "RPBE single point of a molecule in our DFT code, with a search for lower electronic states, 2 runs (2 to 4 atoms): 8 to 11 s each on 8 vCPUs (AMD EPYC, Intel Xeon).", "HSE06-D3(BJ) single point of a molecule in our DFT code, with a search for lower electronic states, 2 runs (2 to 4 atoms): 16 to 17 s each on 8 vCPUs (AMD EPYC, Intel Xeon).", "ωB97M-V single point of a molecule in our DFT code, with a search for lower electronic states, 2 runs (2 to 4 atoms): 44 s each on 8 vCPUs (AMD EPYC, Intel Xeon).", "HSE06-D3(BJ) single point in our DFT code, with a search for lower electronic states (168 atoms): 537 s on 16 vCPUs (Intel Xeon).", "ωB97M-V single point in our DFT code, with a search for lower electronic states (168 atoms): 1,852 s on 16 vCPUs (Intel Xeon).", "rev-vdW-DF2 single points on 6 structures in our DFT code, with a search for lower electronic states (172 atoms): 461 s on 16 vCPUs (AMD EPYC).", "RPBE single points on 6 structures in our DFT code, with a search for lower electronic states (172 atoms): 245 s on 16 vCPUs (AMD EPYC).", "HSE06-D3(BJ) single points on 6 structures in our DFT code, with a search for lower electronic states (172 atoms): 82 s on one H100.", "ωB97M-V single points on 6 structures in our DFT code, with a search for lower electronic states (172 atoms): 196 s on one H100.", "r²SCAN+rVV10 force constants by finite differences in our DFT code, 7 runs (168 to 172 atoms): 300 to 903 s each on 16 vCPUs (AMD EPYC, Intel Xeon).", "r²SCAN+rVV10 force constants by finite differences in our DFT code, 2 runs (2 to 4 atoms): 38 to 71 s each on 8 vCPUs (AMD EPYC, Intel Xeon)."]}